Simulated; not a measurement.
{"formula": "CdPdPt2O6", "space_group": "Cmmm", "property": "refractive index and optical absorption", "method": {"name": "r²SCAN by independent particles, moved to HSE06's gap, without excitons, local fields, phonons or spin–orbit coupling", "program": "dft", "known_error": "In our tests on 54 crystals with direct gaps over 1.2 eV, it missed the refractive index measured below the gap by 3% on average, while Abbe numbers were about a quarter too high, and absorption near the edge was often only half the measured."}, "notes": ["The onsets share the error of HSE06's gap. We have no test on such crystals, and in our tests on nine compounds of Pd, Pt or Ir without moments, none an oxide, fluoride or chloride, HSE06 missed the measured gap by 0.3 eV on average, either way.", "Coordinates of k are in the reciprocal axes of the conventional cell.", "The remaining notes are on the crystal's structure and ground state.", "The gap of an oxide of Zn, Cd, In or tetravalent Sn in r²SCAN is often half the real one."], "caution": "Some of these results are doubtful; see the notes after them.", "structure": {"cell": {"a": 7.217, "b": 10.22, "c": 3.168}, "sites": [["Cd", "2a", 0, 0, 0], ["Pd", "2b", 0.5, 0, 0], ["Pt", "4f", 0.25, 0.25, 0.5], ["O", "4j", 0, 0.1628, 0.5], ["O", "8p", 0.2065, 0.37, 0]], "relaxed_in": "r²SCAN", "starting_structure": "a calculated one from the Open Quantum Materials Database"}, "values": {"refractive_index_at_long_wavelengths": 2.78, "electronic_permittivity": 7.71, "refractive_index_at_589_nm": 3.07, "refractive_index_at_589_nm_by_polarisation": {"along a": 2.97, "along b": 3.02, "along c": 3.21}, "birefringence_at_long_wavelengths": 0.065, "birefringence_at_589_nm": 0.237, "abbe_number": null, "onset_of_direct_absorption_at_1_per_μm_eV": 2.27, "onset_above_band_gap_eV": 0.25, "onset_of_direct_absorption_at_10_per_μm_eV": 2.74, "direct_absorption_at_589_nm_per_μm": 0.13, "efficiency_of_an_ideal_solar_cell_0.5_μm_thick_by_direct_absorption_percent": 14.3}, "ground_state": {"method": "r²SCAN", "program": "dft", "energy_above_hull_meV_per_atom": 0, "magnetic_order": "none"}, "notes_on_the_results": {"notes": ["Every transition is moved up by 1.15 eV, which makes the least direct gap 2.02 eV, as in HSE06. That is also its band gap.", "The transition across r²SCAN's least direct gap, at a point near k = (0, 0.79, 0.5), is forbidden or nearly so: its Kane energy 2|p|²/m is under 0.01 eV. No transition at that point up to 3.0 eV higher has a mean Kane energy of 1 eV.", "Some polarisation reaches 1 per μm at 2.16 eV, and at 2.77 eV all of them do, a spread of 0.60 eV. By axis, it is first reached at 2.77 eV along a, 2.74 eV along b and 2.16 eV along c.", "Up to 9 eV, the mean ε₂, smoothed by 0.1 eV, has peaks of 11 at 4.8 eV, 8.2 at 6.6 eV and 5.1 at 8.5 eV.", "Light of 589 nm lies above the direct gap, so the index there is the real part of a complex one, which we haven't tested and which can change fast with the wavelength. The mean index rises by 0.2992 from 656 to 486 nm, for an Abbe number of 6.9, which doesn't count, since the crystal absorbs at or near those wavelengths.", "Sunlight (AM1.5G) offers 14.1 mA/cm² above the band gap of 2.02 eV, of which a film 500 nm thick on a mirror, with no reflection at its front, absorbs 9.1. With only the radiative loss of a perfect absorber with that gap, a film's efficiency would be 14.3%. That is as uncertain as the absorption near the edge.", "The shift exceeds the gap that it corrects, so the strength of the absorption near the edge is uncertain. If p, d or f levels of Pt form a band edge, spin–orbit coupling mixes them, which can brighten a weak or forbidden transition, though not one that parity forbids, and can shrink the spread between polarisations."]}, "run_times": {"this_property": ["HSE06 single point with band energies (10 atoms, 150 k-points, bands at 6 k-points): 57 s on 16 vCPUs (Intel Xeon).", "r²SCAN single point with independent-particle optics (10 atoms, 288 k-points, 144-point k-mesh for the optics, 98 bands, k·p interpolation between the k-points): 94 s on 4 vCPUs (Intel Xeon).", "r²SCAN single point with independent-particle optics (10 atoms, 288 k-points, 1 k-point for the optics, 29 empty bands): 28 s on 4 vCPUs (Intel Xeon).", "Together these used 23 vCPU-minutes."]}}